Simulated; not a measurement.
{"formula": "K3Ta(O2)4", "space_group": "I-42m", "property": "electronic permittivity and Born charges", "method": {"name": "HSE06 perturbation theory, with the ions held, on the structure from r²SCAN", "program": "dft", "known_error": "In our tests of HSE06 on 19 crystals without moments, the electronic permittivity was typically 2% from the measured one, and at worst 35% too low."}, "notes": ["The indices and the reflectance, at normal incidence, hold well below the gap and above the vibrations, and the polarisability is by Clausius and Mossotti's relation. A single permittivity is a mean over directions, and the single index and the reflectance follow from the mean electronic permittivity. The principal indices are listed lowest first, and the birefringence is their spread.", "Tensors have x along a and y in the plane of a and b, and a Born tensor is that of the atom at its site's listed position, with a row for each direction of the field. An element's sites are numbered in the structure's order.", "The structure's stability wasn't tested in HSE06.", "The values leave out spin–orbit coupling.", "The remaining notes are on the crystal's structure and ground state.", "In a wide-gap oxide of Ti, V, Nb, Ta, Mo or W, the gap in r²SCAN is typically 0 to 15% below the measured edge of absorption, by our tests."], "structure": {"cell": {"a": 6.811, "c": 7.763}, "sites": [["K", "2a", 0, 0, 0], ["K", "4d", 0, 0.5, 0.25], ["Ta", "2b", 0, 0, 0.5], ["O", "8i", 0.1399, 0.1399, 0.3095], ["O", "8i", 0.2127, 0.2127, 0.4796]], "relaxed_in": "r²SCAN", "starting_structure": "a calculated one from the Materials Project"}, "values": {"electronic_permittivity": 2.51, "refractive_index": 1.59, "principal_refractive_indices": [1.577, 1.577, 1.602], "birefringence": 0.024, "reflectance_below_the_gap": 0.051, "electronic_polarisability_Å3_per_formula_unit": 14.4, "electronic_permittivity_tensor": [[2.49, 0, 0], [0, 2.49, 0], [0, 0, 2.57]], "born_charges_e": [{"site": "K1", "mean": 1.35, "tensor": [[1.29, 0, 0], [0, 1.29, 0], [0, 0, 1.47]]}, {"site": "K2", "mean": 1.22, "tensor": [[1.28, 0.06, 0], [-0.06, 1.28, 0], [0, 0, 1.08]]}, {"site": "Ta", "mean": 4.01, "tensor": [[4.43, 0, 0], [0, 4.43, 0], [0, 0, 3.17]]}, {"site": "O1", "mean": -0.98, "tensor": [[-0.83, -0.17, 0.38], [-0.17, -0.83, 0.38], [0.27, 0.27, -1.27]]}, {"site": "O2", "mean": -0.97, "tensor": [[-1.24, -0.51, 0.06], [-0.51, -1.24, 0.06], [0.13, 0.13, -0.44]]}]}, "ground_state": {"method": "r²SCAN", "program": "dft", "energy_above_hull_meV_per_atom": 122, "magnetic_order": "none"}, "run_times": {"this_property": ["HSE06 single point (12 atoms, 16 k-points): 6 s on 16 vCPUs (AMD EPYC).", "HSE06 DFPT permittivity and Born charges with their ground state (12 atoms, 16 k-points, further k-points of its own for the field's response): 20 s on 16 vCPUs (AMD EPYC).", "Together these used 6.9 vCPU-minutes."]}}